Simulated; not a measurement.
{"defect": "a vacancy of O", "place": "9.2 Å from the electrode's outer plane at interface 1, in the amorphous HfO₂", "stack": "amorphous HfO₂ between TiN(001) electrodes", "series": ["A vacancy of O, in a stack of amorphous HfO₂ between TiN(001) electrodes, by its depth", "A vacancy of O in the middle of the oxide, for amorphous HfO₂ between electrodes, by the electrode"], "model": "The clean cell has 289 atoms and an area of 116 Å², with sides of 10.8 and 10.8 Å. It repeats the electrode and the oxide with no vacuum, so it's a shorted capacitor with two interfaces, whose outer planes of metal are 18.8 Å apart. The electrode is 5 atomic planes of rock-salt TiN(001). It has r²SCAN's lattice. The oxide has its exact formula, with no further oxygen for the electrode. So thin a glass lies partly in layers along the electrodes. The learned potential PET-MAD melted the oxide and cooled it over 19 ps to its bulk's density, with springs that kept the electrode whole and the layers from mixing. r²SCAN took the lowest of 3 such stacks, tried 14 local disturbances on it (none of the last round lowered it by over 0.06 eV), and relaxed its atoms and period. It is one model, and a real interface has many structures. A barrier comes from a straight line through the oxide's inner potentials, extended towards the metal, though in a glass they can bend. ", "method": "Plane-wave PAW DFT, with waves that fade out about a cutoff of 510 eV and end at 561, a shifted 2×2×1 k-mesh and 0.2 eV of Gaussian smearing, extrapolated to none. The meta-GGA r²SCAN and the screened hybrid HSE06 each relaxed all the atoms, and the meta-GGA LAK is a single point on r²SCAN's structures. Each functional's last run had a search for lower electronic states, and a free spin unless a note says otherwise. A hybrid gives the oxide the widest gap of these, and is the least suited to the metal. The learned potential PET-MAD relaxed 9 starts at this site. r²SCAN relaxed 3 of the resulting forms and the unrelaxed site, and then the lowest with its ions moved as for a higher and a lower charge. HSE06 began from r²SCAN's lowest, from any near rival of another charge, from the unrelaxed site, and with those moves if a level lay near the Fermi level. Before r²SCAN's lowest form was chosen, another learned potential relaxed 64 distortions of the best so far, which gave no new form to try. The lattice is the clean stack's. Every formation energy includes r²SCAN's step to a 4×4×1 mesh, which is +0.07 eV. The oxide's band edges are its bulk's in the same functional, lined up by the potential at its inner atoms. A glass's lie in the tails of its bands. The cell is neutral, so any charge on the defect comes from the electrodes, whose Fermi level sets it. Every value is for this cell's 8.6 × 10¹³ defects per cm², with no correction to a lone defect. Inside the oxide that density favours smaller charges, lowers a positive defect's levels and raises a negative one's. No value has vibrations or temperature.", "known_errors": "Against 10 measured barriers for electrons, in stacks with stoichiometric interfaces, HSE06 was 1.34 eV off on average (42% of their size), mostly too low. That failed our check, as it did no better between like cases than predicting no change. Against 8 measured barriers for electrons, in stacks with oxidised interfaces, HSE06 was 0.80 eV off on average (25% of their size), mostly too low. That failed our check, as it did no better between like cases than predicting no change. A defect's shift of the barrier had the measured sign in 9 of 9 cases in HSE06, as a median over sites, though 7 of those medians were under 0.1 eV. No formation energy or size of a shift was checked. Where this model's barriers differ from a real gate's, a defect inside the oxide can take another charge there, and its energy differs by about its charge times that. In r²SCAN, doubling the cell's area (at one k-point) lowered the formation energies of charged defects inside the oxide by 0.07 to 0.21 eV in HfO₂ (four cases, averaging 3.5% of their mean size) and by 0.4 to 0.5 eV in SiO₂ (three, 23%). It moved two in amorphous Al₂O₃ by −0.1 and +0.7 eV, the second of which had rebuilt the small cell's glass, and two at an interface by up to 0.06 eV. A harder search, from other random starts, agreed within 0.02 eV in 22 of 23 sampled cases, and lowered one O vacancy in a glass by 1.4 eV (23%). Both used only PET-MAD. Further starts from another learned potential lowered 5 of 50 cases by over 0.1 eV, by a median of 0.4 eV (19%) and up to 4.8, and the method says whether this case had those. No search annealed, so a lower form can still be missed, above all in a glass.", "notes": ["In HSE06 and r²SCAN the bonding also changed over 5 Å from the defect (10 bonds), which is particular to this model, and the bands' shifts include that dipole. Atoms there moved by up to 1.0 Å, so in another cell the energy could differ by half an eV or more.", "In LAK charge +2 is only 0.16 eV higher, and may well be the lower for a lone defect.", "By a continuum model that is good to about a factor of two, with a charge of +2 its periodic copies raise the formation energy by roughly 0.2 eV, against a lone defect's between the same electrodes."], "conventions": "A formation energy exchanges atoms with O₂ molecules. Edges and peaks count from the Fermi level, and the near atoms' places from the defect, with z rising through the oxide from interface 1 to 2. The barrier runs from the Fermi level to the oxide's conduction edge, and HSE06's is for its own relaxed stack. The bands' shift fades towards a far electrode because the two are shorted. A peak is one in the density of Kohn–Sham states on the oxide's atoms near the defect, between −5 and +2.8 eV, and isn't a charge transition level. An orbital of both spins that lay wholly on those atoms would count as two states. The defect's charge state counts from the clean site, and is inferred from the count of electrons, the spin and the electrode's gain of Bader electrons, where those agree. Other charge states are given if they were found within 0.7 eV in r²SCAN, or 0.35 in HSE06. The electrode's gain is a tenth to four fifths of the charge, since the oxide's polarisation offsets part of it, and its outer layer can take part. The energy of moving this site's O atom elsewhere is the vacancy's formation energy plus that of the O in its new place, in a separate cell with r²SCAN's structure, so the two don't interact. A negative scavenging energy means that the electrode's interior would take it. An O that is added at the interface often takes another's site and pushes that one along it or into the oxide, so its energy depends on this model's structure.", "the_site_in_the_clean_stack_in_r²SCAN": [{"atom": "O194", "bonds_angstrom": ["Hf 1.96", "Hf 2.01", "Hf 2.35"], "bader_charge": -1.31}], "formation_energy_eV": {"HSE06": 5.91, "LAK": 6.38, "r²SCAN": 6.09}, "inferred_charge_state": {"HSE06": "+2", "LAK": "0", "r²SCAN": "+2"}, "other_charge_states_found_eV_higher": {"HSE06": {"0": 0.12}, "LAK": {"+2": 0.16}, "r²SCAN": {"0": 0.35}}, "scavenging_energies_eV": {"between the electrode's inner atoms": {"HSE06": 7.57, "LAK": 8.29, "r²SCAN": 7.68}, "in a vacancy of N that the electrode already has": {"HSE06": 1.88, "LAK": 1.86, "r²SCAN": 1.46}}, "electron_barrier_of_the_clean_interface_eV": {"HSE06": 1.36, "LAK": 1.04, "r²SCAN": 1.04}, "agreement_of_the_functionals": {"formation_energy": "the same sign in all, with a spread of 0.47 eV, or 8% of its mean size"}, "relaxed_structure": {"HSE06": {"bonds_angstrom": {"Hf187": {"O207": 1.97, "O178": 1.98, "O172": 2.0, "O279": 2.04, "O276": 2.1}, "Hf190": {"O241": 2.03, "O163": 2.09, "O179": 2.12, "O232": 2.13, "O131": 2.15, "O228": 2.17, "O145": 2.3}, "Hf231": {"O282": 2.05, "O241": 2.07, "O263": 2.12, "O228": 2.14, "O250": 2.17, "O180": 2.17, "O135": 2.25}}, "distances_across_the_vacancy_angstrom": {"Hf190–Hf231": {"now": 3.29, "clean": 3.06}, "Hf187–Hf190": {"now": 4.0, "clean": 3.69}, "Hf187–Hf231": {"now": 3.99, "clean": 3.96}}, "new_bonds_between_host_atoms_angstrom": {"N4–Hf198": 2.35, "O131–Hf252": 2.2, "O144–Hf224": 2.23, "O145–Hf190": 2.3, "Hf156–O264": 2.24, "Hf165–O203": 2.53, "Hf175–O263": 2.21, "Hf175–O271": 2.54, "O177–Hf209": 2.77, "O182–Hf189": 2.44, "Hf192–O276": 2.59, "Hf213–O267": 2.51, "Hf231–O250": 2.17}, "broken_bonds_angstrom": {"Ti125–O144": 3.01, "Hf175–O264": 3.17, "O177–Hf198": 3.66, "O191–Hf260": 3.08, "Hf199–O250": 3.35, "Hf209–O230": 3.08}, "largest_move_of_a_host_atom_angstrom": {"within 5 Å": 1.34, "beyond": 0.99}, "near_atoms_angstrom": {"O241": [-1.29, 0.4, -0.23], "O228": [-0.05, -0.11, 1.79], "Hf231": [-1.42, -1.41, 0.78], "Hf187": [1.81, -0.08, -1.16], "Hf190": [-0.85, 1.81, 1.16], "O282": [-1.01, -2.14, -1.09], "O279": [1.96, -1.83, -0.13], "O276": [0.7, -1.19, -2.57], "O232": [0.58, 2.86, -0.02], "O172": [2.85, 1.0, 0.15], "O263": [0.05, -2.91, 1.05], "O178": [1.61, 1.56, -2.25], "Hf147": [1.46, 0.38, 3.05], "Hf252": [-3.18, 0.81, -1.04], "Hf192": [0.69, -3.29, -1.05], "O250": [-3.39, -0.98, 0.01], "O179": [0.46, 2.22, 2.77], "O131": [-2.46, 2.61, -0.02], "O163": [-2.45, 1.75, 2.49], "O180": [-2.64, -1.35, 2.57], "O207": [3.38, -0.77, -2.13], "O135": [-2.66, -3.28, 0.66], "O145": [-0.84, 4.07, 1.6]}}, "r²SCAN": {"bonds_angstrom": {"Hf187": {"O178": 1.98, "O207": 1.98, "O172": 2.01, "O279": 2.04, "O276": 2.09}, "Hf190": {"O241": 2.03, "O163": 2.09, "O232": 2.12, "O179": 2.12, "O131": 2.16, "O228": 2.17, "O145": 2.3}, "Hf231": {"O282": 2.04, "O241": 2.08, "O263": 2.11, "O228": 2.15, "O250": 2.17, "O180": 2.17, "O135": 2.27}}, "distances_across_the_vacancy_angstrom": {"Hf190–Hf231": {"now": 3.28, "clean": 3.06}, "Hf187–Hf190": {"now": 3.95, "clean": 3.68}, "Hf187–Hf231": {"now": 3.94, "clean": 3.96}}, "new_bonds_between_host_atoms_angstrom": {"N4–Hf198": 2.33, "O131–Hf252": 2.19, "O144–Hf224": 2.18, "O145–Hf190": 2.3, "Hf156–O264": 2.28, "Hf165–O203": 2.53, "Hf175–O263": 2.23, "Hf175–O271": 2.57, "O177–Hf209": 2.8, "O182–Hf189": 2.42, "Hf192–O276": 2.64, "Hf213–O267": 2.48, "Hf231–O250": 2.17}, "broken_bonds_angstrom": {"Ti125–O144": 3.05, "Hf175–O264": 3.06, "O177–Hf198": 3.61, "O191–Hf260": 3.06, "Hf199–O250": 3.4, "Hf199–O282": 3.2, "Hf209–O230": 3.04}, "largest_move_of_a_host_atom_angstrom": {"within 5 Å": 1.39, "beyond": 0.94}}, "r²SCAN's other form, which is the lowest in LAK": {"bonds_angstrom": {"Hf187": {"O178": 2.02, "O172": 2.04, "O279": 2.04, "O276": 2.11, "O207": 2.26, "Hf190": 3.26}, "Hf190": {"O241": 2.03, "O179": 2.08, "O232": 2.13, "O228": 2.14, "O131": 2.19, "O163": 2.76, "Hf187": 3.26}, "Hf231": {"O263": 2.01, "O241": 2.05, "O228": 2.1, "O282": 2.12, "O180": 2.12, "O135": 2.22}}, "distances_across_the_vacancy_angstrom": {"Hf190–Hf231": {"now": 3.14, "clean": 3.06}, "Hf187–Hf190": {"now": 3.26, "clean": 3.68}, "Hf187–Hf231": {"now": 4.0, "clean": 3.96}}, "largest_move_of_a_host_atom_angstrom": {"within 5 Å": 0.35, "beyond": 0.15}}}, "other_minima_without_the_electronic_search": {"HSE06": [{"eV_higher": 0.12}, {"eV_higher": 0.25}, {"eV_higher": 0.36}], "r²SCAN": [{"eV_higher": 0.34}]}, "electrons": {"HSE06": {"oxide_edges_nearest_the_defect_in_the_clean_stack_eV": {"valence": -4.32}, "those_edges_as_the_layer_of_defects_shifts_them_eV": {"valence": -4.64, "conduction": 0.91}, "peaks_that_it_adds_in_that_gap": "none found", "bader_electrons_gained_by_the_electrode": 1.08, "bader_charges": {"Hf187": 2.71, "Hf190": 2.7, "Hf231": 2.74}, "their_changes_from_the_clean_stack": {"Hf187": -0.05, "Hf190": -0.03, "Hf231": -0.02}, "spin_on_the_near_atoms_muB": 0.0, "shift_of_the_oxide's_bands_eV_by_distance_from_that_interface": {"4 Å": -0.19, "6 Å": -0.23, "9 Å": -0.31, "12 Å": -0.24, "15 Å": -0.18}}, "LAK": {"oxide_edges_nearest_the_defect_in_the_clean_stack_eV": {"valence": -3.7}, "those_edges_as_the_layer_of_defects_shifts_them_eV": {"valence": -3.7}, "peaks_that_it_adds_in_that_gap": [{"eV": -0.65, "state": "filled", "states_on_the_near_atoms": 1.8, "mostly_on": ["Hf190", "Hf187"]}], "bader_electrons_gained_by_the_electrode": 0.0, "bader_charges": {"Hf187": 2.28, "Hf190": 2.02, "Hf231": 2.72}, "their_changes_from_the_clean_stack": {"Hf187": -0.49, "Hf190": -0.71, "Hf231": -0.05}, "spin_on_the_near_atoms_muB": 0.0, "shift_of_the_oxide's_bands_eV_by_distance_from_that_interface": {"4 Å": -0.01, "6 Å": -0.01, "9 Å": -0.01, "12 Å": 0.01, "15 Å": 0.01}}, "r²SCAN": {"oxide_edges_nearest_the_defect_in_the_clean_stack_eV": {"valence": -3.54, "conduction": 0.9}, "those_edges_as_the_layer_of_defects_shifts_them_eV": {"valence": -3.88, "conduction": 0.57}, "peaks_that_it_adds_in_that_gap": "none found", "bader_electrons_gained_by_the_electrode": 0.99, "bader_charges": {"Hf187": 2.67, "Hf190": 2.65, "Hf231": 2.7}, "their_changes_from_the_clean_stack": {"Hf187": -0.05, "Hf190": -0.03, "Hf231": -0.02}, "spin_on_the_near_atoms_muB": 0.0, "shift_of_the_oxide's_bands_eV_by_distance_from_that_interface": {"4 Å": -0.18, "6 Å": -0.24, "9 Å": -0.34, "12 Å": -0.22, "15 Å": -0.15}}}, "run_times": ["search of the defect's forms with the learned potential PET-MAD, 5 runs (288 to 290 atoms): 112 to 449 s each on 16 vCPUs (AMD EPYC, Intel Xeon).", "relaxation with r²SCAN, 18 runs (288 to 290 atoms): 139 to 678 s each on 16 vCPUs (AMD EPYC).", "single point with r²SCAN, 14 runs (288 to 290 atoms): 280 to 1,044 s each on 32 vCPUs (AMD EPYC).", "relaxation with r²SCAN, 6 runs (288 atoms): 403 to 971 s each on 32 vCPUs (AMD EPYC).", "relaxations with a learned potential, and not DFT, 5 runs (288 to 290 atoms): 8 to 14 s each on one shared H100.", "single point with HSE06, 7 runs (288 to 290 atoms): 259 to 658 s each on one H200.", "relaxation with HSE06, 6 runs (288 to 289 atoms): 61 to 97 s each on one H200.", "single point with HSE06, 2 runs (288 to 289 atoms): 284 to 296 s each on one H100.", "single point with LAK, 8 runs (288 to 290 atoms): 697 to 978 s each on 32 vCPUs (AMD EPYC).", "survey of an interstitial's places with the learned potential PET-MAD, 2 runs (290 atoms): 71 to 155 s each on 16 vCPUs (Intel Xeon).", "single point with PBEsol, 5 runs (288 to 290 atoms): 436 to 638 s each on 32 vCPUs (AMD EPYC)."]}